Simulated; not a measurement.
{"formula": "CaMg2Pd2", "space_group": "I4/mmm", "property": "relaxed structure and formation energy", "method": {"name": "r²SCAN", "program": "dft", "known_error": "On alloys and other crystals with few anions or none in our tests, it missed measured formation enthalpies by 0.05 eV per atom and volumes by 1.5% on average. Its competing phases and elements may have used any of our builds. Put on one zero, their energies agreed within 0.13 meV per atom in nine of ten, but about one magnetic run in fifty ended in another state."}, "notes": ["A learned potential took the relaxation's first steps, and DFT finished it. No distortion of lower symmetry was looked for, except any that an order of spins or orbitals brings, so the crystal may be unstable against one.", "The hull is built from a list of measured and predicted phases of these elements, in the same method. Most of those were relaxed by a learned potential and then loosely by DFT, which in a few left the potential's cell as it was.", "In our tests the cohesive energies of 22 transition metals missed by 0.4 eV per atom on average, and a compound carries its elements' errors in proportion.", "The states at the Fermi level are averaged over about 0.1 eV.", "The formation energy is relative to fcc Ca, hcp Mg and fcc Pd (ferromagnetic in r²SCAN, unlike the real metal; the moments lower that metal by about 10 meV per Pd atom).", "Our list of phases has no other structure of this formula, so none was compared."], "values": {"formation_energy_eV_per_atom": -0.572, "energy_above_hull_meV_per_atom": 74, "cohesive_energy_eV_per_atom": 3.31, "band_gap_eV": 0.0, "states_at_fermi_level_per_eV_per_atom": 0.34, "unenhanced_sommerfeld_coefficient_mJ_per_K2_per_mol_of_atoms": 0.8, "density_g_per_cm3": 4.81, "volume_Å3_per_atom": 20.83, "magnetic_order": "none", "dimensions_of_bonding": 3, "is_polar": false, "nearest_neighbours_Å": {"Pd–Pd": 2.62, "Mg–Pd": 2.67, "Ca–Pd": 3.24}, "neighbours": {"Ca": "8 Pd at 3.24 Å and 8 Mg at 3.63 Å", "Mg": "4 Pd at 2.67 Å, 4 Mg at 2.96 Å and 4 Ca at 3.63 Å [distorted cuboctahedron]", "Pd": "1 Pd at 2.62 Å, 4 Mg at 2.67 Å and 4 Ca at 3.24 Å"}, "lowest_mixture_of_other_formulas": [{"formula": "CaMgPd", "space_group": "Pnma", "share_of_atoms": 0.6, "formation_energy_eV_per_atom": -0.6, "structure_is_from": "the Materials Project"}, {"formula": "MgPd", "space_group": "Pm-3m", "share_of_atoms": 0.4, "formation_energy_eV_per_atom": -0.717, "structure_is_from": "the Materials Project"}], "energy_above_that_mixture_meV_per_atom": 74}, "structure": {"cell": {"a": 4.19, "c": 11.867}, "sites": [["Ca", "2a", 0, 0, 0], ["Mg", "4d", 0, 0.5, 0.25], ["Pd", "4e", 0, 0, 0.3896]], "relaxed_in": "r²SCAN", "before_relaxation": {"source": "a calculated one from the Alexandria database", "space_group": "I4/mmm", "cell": {"a": 4.217, "c": 11.973}, "sites": [["Ca", "2a", 0, 0, 0], ["Mg", "4d", 0, 0.5, 0.25], ["Pd", "4e", 0, 0, 0.3891]]}}, "notes_on_the_results": {"notes": ["No lower state came from starting with parallel spins."]}, "run_times": {"relaxation_and_ground_state": ["The learned potential PET-MAD, first guess at the structure, which DFT may not use (5 atoms): 18 s on 4 vCPUs (AMD EPYC).", "r²SCAN single point, 5 runs (5 atoms): from 4 s (288 k-points, spin-polarised, light settings) to 10 s (100 k-points, spin-polarised) on 4 vCPUs, summing to 34 s.", "r²SCAN relaxation, 2 runs (5 atoms, 5 steps): 16 s (400 k-points) and 19 s (864 k-points) on 4 vCPUs (Intel Xeon).", "r²SCAN single point with band energies (5 atoms, 512 k-points, bands at 184 k-points): 9 s on 4 vCPUs (AMD EPYC).", "Together these used 6.4 vCPU-minutes."]}}